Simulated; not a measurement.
{"film": "amorphous In–Ga–Zn oxide (In:Ga:Zn = 3:1:1)", "defect": "one added H", "series": "Added H atoms in amorphous In–Ga–Zn oxide (In:Ga:Zn = 3:1:1), from site to site", "method": "Plane-wave PAW DFT in our DFT code, at the one k-point (¼, ¼, ¼) and at the film's own fixed lattice. r²SCAN found the structures, with the middle of a smooth cutoff at 330 eV in the searches and then at 540 eV. HSE06, DD-PBE0 and HISS are single points at those structures, at 510 eV. DD-PBE0 has 1/ε∞ = 0.26 of exact exchange, by the film's calculated ε∞, and HISS is a double range-separated hybrid. An even number of electrons was relaxed without spin, and then tested for a lower magnetic state in r²SCAN, but in the hybrids only at saddles with a narrow gap. \"HSE06, relaxed\" is no single point, but has each structure converged again in HSE06. At each charge DFT relaxed starting structures about the site, and for a full shell that stayed there a learned potential proposed more. The lowest form at the site was taken, which needn't be the lowest in the cell. Where hops were searched, it then settled, step by step, into any lower minimum that it reaches with its electrons kept, either over less than 0.2 eV or, if that minimum is no hop away, by a way no higher than its lowest hop. Values are for the settled form unless they say otherwise. H was searched throughout one sphere, of radius 3.5 Å about an O, so its forms lie at different places. At +1 it's a hydroxyl. At −1 it was searched as H⁻ on metal, and separately as a hydroxyl beside two electrons that metals trap within 4.2 Å of the H, and a level takes the lower of those in each method unless it says otherwise. That second search mostly began by drawing two metals together as the O between them made way. It had no learned potential, hops or settling, so how fast its form arises is unknown, and charge 0 wasn't started from it. A formation energy has the Fermi level at the conduction edge, counts O from ½O₂ and H from ½H₂ at rest, and has Kumagai and Oba's correction for a charge's images. A level (q/q′) is the Fermi level at which those charges tie. Levels are counted from the same method's conduction edge in the perfect cell, with its atoms at rest, so a negative one is in the gap and a positive one in the band. That edge is at Γ, from a 2×2×2 mesh. Electrons that spread over more than a quarter of the atoms are the band's, and give no value. Atoms' shares and charges, lengths and harmonic wavenumbers are r²SCAN's. A free energy adds the ideal gas and three modes for each atom that comes or goes, and no other change in the film's vibrations or edges. To see whether the glass itself had relaxed, each full shell's form was undone, with any missing O put back in the best of up to 25 holes. A form one hop away wasn't, and may include such a gain. It's the end of one of the lowest few hops, and others may end lower. In, Ga and Zn count as bonded to O within 2.65, 2.35 and 2.5 Å, and to H within 2.45, 2.2 and 2.25. A bond to O is broken or made if it passes that by 0.15 Å on both sides. Coordinates are in Å from the O, the vacant site, the H or the middle of two H.", "film's_making": "The film is modelled by 8 cubic, periodic and stoichiometric cells of 168 atoms, with no surface and no hydrogen of their own. A learned potential cooled each from a melt, at 10 K/ps from 1,900 to 700 K, at no pressure. r²SCAN relaxed the cells to zero pressure, though a cube keeps a shear stress of about 1 GPa, and aged them: it put a vacancy (neutral, and +2) or a proton at each O, or a hydride beside each metal atom, relaxed, undid that and relaxed again, and kept any form that was over 0.04 eV lower with no O–O or metal–metal bond. A wider search can still find lower ones. A sputtered or ALD film isn't made so, and its structure may differ.", "known_errors": "At 34 sites r²SCAN's search was repeated with twice the effort and another seed. Of their 60 forms, 49 kept their energy within 0.05 eV. Seven came out lower, by up to 0.4 eV (about 30% of r²SCAN's gap), and four higher, by up to 0.75. Forms in five compositions were relaxed again in cells eight times as large, in r²SCAN at the lower cutoff and with no new search. Some bare vacancies then gave their electrons to the band, and fell by 0.4 to 1.5 eV (30% of r²SCAN's gap or more), so the small cell can hold forms that a film wouldn't. They were all three neutral ones whose filled level lay within 0.3 eV of the conduction edge, three of 13 from there to 0.7, and seven of nine at +1 within 0.6, but none of 13 deeper forms. With electrons kept at the defect, 39 levels moved by 0.05 eV (root mean square; 4% of that gap), and 81 formation energies by 0.06, but 20 others, in which more than five atoms move over 0.5 Å, by 0.18 (15%). At the same structures, 16 r²SCAN levels differed in VASP by 0.04 eV, and 40 formation energies by 0.07 (root mean squares; 3 and 5% of the gap). From each method's conduction edge, 29 levels lay on average 0.57 eV higher in r²SCAN than in the RPA with G₀W₀'s edge, and 0.40 higher in HSE06 (19 and 14% of G₀W₀'s gap). DD-PBE0's and HISS's differed from the RPA's by 2 and 5% of it (root mean squares), though their gaps are 17% wider. Those tests were made before the hydroxyl was searched at −1. With about twice the starts its energy stayed within 0.05 eV at 17 of 24 sites, fell at six, by up to 0.3 eV (about 25% of r²SCAN's gap), and rose at one, by 0.4. A site then also starts from the whole cell's other minima, which lowered about one in eight, by a median of 0.3 eV and up to 1.2. Others may be missed by as much. In cells eight times as large, 20 forms with two electrons trapped beside one H were relaxed again too. Five of the nine whose filled level lay over r²SCAN's conduction edge or within 0.3 eV of it gave them to the band, but none of 11 deeper ones. With their electrons kept, their levels moved by 0.05 eV (root mean square; 3% of r²SCAN's gap). With the hydroxyl, 13 r²SCAN levels differed in VASP by 0.02 eV (2% of the gap), and 11 lay on average 0.57 eV over the RPA's, HSE06's 0.36 over, DD-PBE0's 0.04 under and HISS's 0.06 over (19, 12, 1 and 2% of G₀W₀'s gap). The correction for images puts its whole charge at the H, which by a model of two point charges lowers its level by about 0.02 eV.", "lab_check": "We found no measured thermodynamic level or formation energy of this defect in an amorphous film, so those and their trends with composition are unchecked. r²SCAN and HSE06 make H a shallow donor in crystalline ZnO, In₂O₃ and β-Ga₂O₃, as H or muonium is observed to be, while DD-PBE0 and HISS put its (+1/−1) level 0.3 eV under β-Ga₂O₃'s conduction edge. In dense amorphous InGaZnO₄ each method makes the lowest H⁺ stabler than the lowest H⁻ up to the conduction edge, in all eight cells, and in HSE06 no neutral atom was stable at any of 58 sites, as measured carriers and muons imply. A hydroxyl beside two trapped electrons, which was searched after that check, is stabler than the cell's lowest H⁺ at the edge in one of them in DD-PBE0 and HISS, and in none in r²SCAN or HSE06. With no bar set, H⁻'s filled level there (at the 50 or so sites where it stood out from the valence band) was on average 27% shallower in HSE06 than a measured state that grows with H but may be OH's, and 3 to 6% deeper in HISS and DD-PBE0. Five of hydrogen's harmonic wavenumbers in crystalline ZnO and In₂O₃ were 5.3% from measured ones in r²SCAN (root mean square, with the stretches' anharmonicity taken out), which just misses our bar of 5%. HSE06's gap of amorphous InGaZnO₄ is 21% under measured ones, and DD-PBE0's and HISS's are 8 to 9% over.", "cell": {"atoms": "In42 Ga14 Zn14 O98", "side_Å": 13.0, "film's_density_g/cm³": 6.27}, "site": "cell 3, site 136, an O that was chosen at random, apart from its cell's others", "cell's_gap_eV": {"r²SCAN": 1.14, "HSE06": 2.22, "DD-PBE0": 3.01, "HISS": 3.12, "HSE06, relaxed": 2.33}, "calculated_static_permittivity_in_the_correction": 13.9, "charges": [{"charge": "+1", "starting_structures": "57, of which 11 went to another place or bonding", "hydrogen_is": "a hydroxyl", "hydrogen": [{"nearest_O_Å": 0.99, "next_O_Å": 1.78, "between_those_O_Å": 2.76, "nearest_O's_metals": "In at 2.14 Å (4 O), In at 2.25 Å (6 O), In at 2.40 Å (6 O)", "Bader_charge_e": 0.62}], "from_the_chosen_site_Å": 3.32, "film's_change": {"furthest_move": "Zn by 0.55 Å", "move_over_0.5_Å": "1 Zn", "bonds_broken": "1 In–O and 1 Zn–O", "bonds_made": "1 In–O and 1 Zn–O"}, "atoms_within_3.5_Å_xyz": "H 0.00 0.00 0.00; O -0.46 -0.36 -0.80; O 0.79 0.95 1.28; In 0.75 -1.94 -1.59; In -0.91 1.39 -2.15; In -2.65 -1.01 -0.04; Ga 0.48 2.72 0.70; O -2.02 -0.80 1.93; In -0.95 0.78 2.77; O -2.73 1.09 -0.96; Ga 2.56 0.57 1.68; O 0.41 -3.17 -0.05; O -1.33 2.51 1.63; O 1.24 1.49 -2.66; O -0.32 3.14 -0.93", "H's_wavenumbers_cm⁻¹": [3243, 1083, 926], "formation_energy_eV": {"r²SCAN": -1.16, "HSE06": -0.99, "DD-PBE0": -0.65, "HISS": -0.61, "HSE06, relaxed": -0.92}, "of_which_the_images'_correction_in_r²SCAN_eV": 0.11, "to_add_for_a_free_energy_eV": {"for its H, against 0.05 bar of H₂": {"100 °C": 0.44}}}, {"charge": "0", "searched_without": "any start from the hydroxyl beside trapped electrons, which with one electron may be a form too, and the lowest", "starting_structures": "2, of which 1 trapped their charge elsewhere in the film and 1 gave electrons to the conduction band", "no_form": "r²SCAN found none here, and the hybrids weren't tried."}, {"charge": "−1", "searched_as": "H⁻ on metal", "starting_structures": "45, of which 7 went to another place or bonding and 12 gave electrons to the conduction band", "hydrogen_is": "H on metal", "hydrogen": [{"nearest_O_Å": 2.458, "its_metals": "In at 1.80 Å (5 O), In at 2.17 Å (5 O)", "Bader_charge_e": -0.45}], "from_the_chosen_site_Å": 2.62, "film's_change": {"furthest_move": "O by 1.55 Å", "move_over_0.5_Å": "2 O", "bonds_broken": "1 In–O and 1 Zn–O", "bonds_made": "1 In–O, 1 Ga–O and 1 Zn–O"}, "atoms_within_3.5_Å_xyz": "H 0.00 0.00 0.00; In -1.48 -0.47 0.92; In 1.01 1.59 1.07; O 2.25 -0.10 0.98; O -0.79 1.35 2.23; O -2.59 1.04 -0.27; O 0.50 2.71 -0.54; O -2.30 -1.65 -0.68; Ga 2.51 -1.50 -0.16; In -1.33 2.31 -1.42; O 1.82 -1.93 -1.75; O -1.04 -2.19 2.08", "H's_wavenumbers_cm⁻¹": [1534, 839, 608], "highest_filled_Kohn–Sham_level_with_over_8%_on_H,_where_near_or_over_the_valence_edge_eV": {"r²SCAN": -1.16, "HSE06": -1.97, "DD-PBE0": -2.75, "HISS": -2.8, "HSE06, relaxed": -1.99}, "formation_energy_eV": {"r²SCAN": 1.62, "HSE06": 1.46, "DD-PBE0": 1.11, "HISS": 1.06, "HSE06, relaxed": 1.4}, "of_which_the_images'_correction_in_r²SCAN_eV": 0.11, "to_add_for_a_free_energy_eV": {"for its H, against 0.05 bar of H₂": {"100 °C": 0.3}}}, {"charge": "−1", "searched_as": "a hydroxyl beside two trapped electrons", "starting_structures": "95, of which 62 gave electrons to the conduction band, 15 went to another place or bonding and 3 trapped their charge elsewhere in the film. The structure given was relaxed from a minimum of another search in this cell", "hydrogen_is": "a hydroxyl", "hydrogen": [{"nearest_O_Å": 0.977, "next_O_Å": 1.9, "between_those_O_Å": 2.7, "nearest_O's_metals": "Ga at 1.90 Å (4 O), In at 2.40 Å (6 O)", "Bader_charge_e": 0.58}], "trapped_electrons": {"of_the_highest_filled_level": "In with 3 O has 18% (and gains 0.51 e), Zn with 4 O has 5% (and gains 0.09 e)", "closest_of_those_metals": "In–Zn at 2.69 Å, against 2.91 in the perfect film"}, "from_the_chosen_site_Å": 2.73, "film's_change": {"furthest_move": "O by 1.27 Å", "move_over_0.5_Å": "6 O, 1 In and 2 Zn", "bonds_broken": "3 In–O and 2 Zn–O", "bonds_made": "7 In–O, 1 Ga–O and 2 Zn–O"}, "atoms_within_3.5_Å_xyz": "H 0.00 0.00 0.00; O -0.28 -0.02 -0.94; O 0.68 1.26 1.24; Ga 1.05 -1.11 -1.73; In 0.05 2.54 -0.26; In -2.63 0.01 -0.46; O -1.89 1.77 0.69; Ga -1.08 1.19 2.27; O 0.98 -2.60 -0.54; Ga 2.46 0.83 1.30; O -2.26 -1.73 0.67; O 2.22 -0.92 1.98; O -0.73 -0.44 3.08; O 2.78 -0.58 -1.48; In -1.05 -3.27 -0.02", "H's_wavenumbers_cm⁻¹": [3502, 1153, 679], "trapped_electrons'_Kohn–Sham_level_eV": {"r²SCAN": 0.45, "HSE06": 0.24, "DD-PBE0": -0.35, "HISS": 0.14, "HSE06, relaxed": -0.01}, "formation_energy_eV": {"r²SCAN": 0.9, "HSE06": 1.0, "DD-PBE0": 0.77, "HISS": 1.2, "HSE06, relaxed": 0.92}, "of_which_the_images'_correction_in_r²SCAN_eV": 0.03, "relaxed_at_+1,_in_r²SCAN_at_the_lower_cutoff": {"over_the_form_given_at_+1_eV": 1.41, "film's_furthest_atom_from_its_first_place_Å": 1.18}}], "level_(+1/−1)_from_the_conduction_edge_eV": {"r²SCAN": 1.03, "HSE06": 1.0, "DD-PBE0": 0.71, "HISS": 0.83, "HSE06, relaxed": 0.92}, "that_level_with_each_form_at_−1_eV": {"searched as H⁻ on metal": {"r²SCAN": 1.39, "HSE06": 1.22, "DD-PBE0": 0.88, "HISS": 0.83, "HSE06, relaxed": 1.16}, "searched as a hydroxyl beside two trapped electrons": {"r²SCAN": 1.03, "HSE06": 1.0, "DD-PBE0": 0.71, "HISS": 0.9, "HSE06, relaxed": 0.92}}, "stable_charge_at_the_conduction_edge,_before_any_hop": {"r²SCAN": "+1", "HSE06": "+1", "DD-PBE0": "+1", "HISS": "+1", "HSE06, relaxed": "+1"}, "those_methods_agree_on_it": true, "notes": ["In the first form at −1, the film doesn't go back once the defect is undone, but in r²SCAN stays 0.62 eV over where it began.", "In the second form at −1, in r²SCAN, HSE06, HISS and relaxed HSE06, the highest filled level lies over the conduction edge or within 0.3 eV of it, so in a larger cell the band may take its electrons.", "In the second form at −1, the film doesn't go back once the defect is undone, but in r²SCAN stays 0.13 eV over where it began."], "note_on_the_runs": "A run of rough relaxations has up to four, with the time of all and the steps of the longest.", "run_times": ["rough r²SCAN relaxations of a search, in our DFT code, 33 runs (168 to 169 atoms): 63 to 562 s each on 8 vCPUs (AMD EPYC, Intel Xeon).", "relaxations with a learned potential, and not DFT, 2 runs (169 atoms): 3 to 8 s each on one shared H100.", "r²SCAN relaxation and single point, in our DFT code, 7 runs (168 to 169 atoms): 207 to 512 s each on 8 vCPUs (AMD EPYC, Intel Xeon).", "single points in HSE06, DD-PBE0, HISS, with the search for lower states, in our DFT code, 3 runs (168 to 169 atoms): 43 to 53 s each on one H200.", "HSE06 relaxation and single point, in our DFT code, 3 runs (168 to 169 atoms): 21 to 31 s each on one H200.", "r²SCAN force constants by finite differences, in our DFT code, 3 runs (169 atoms): 232 to 552 s each on 8 vCPUs (AMD EPYC).", "the molecule H₂ in each method, in our DFT code (2 atoms): 46 s on one H200.", "rough r²SCAN relaxations of a search, in our DFT code, 27 runs (168 to 169 atoms): 146 to 2,752 s each on 4 vCPUs (AMD EPYC, Intel Xeon).", "single points in HSE06, DD-PBE0, HISS, with the search for lower states, in our DFT code (169 atoms): 50 s on one H100.", "HSE06 relaxation and single point, in our DFT code (169 atoms): 26 s on one H100.", "single points in r²SCAN, HSE06, DD-PBE0, HISS, with the search for lower states, in our DFT code (168 atoms): 135 s on one H200.", "single points in HSE06, with the search for lower states, in our DFT code (168 atoms): 39 s on one H200."]}